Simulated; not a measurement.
{"material": "amorphous Si₀.₇Al₀.₃O₁.₈₅ on monolayer MoTe₂", "family": "amorphous insulators on monolayer channels", "design": {"channel": "MoTe2", "host": "Si", "guest": "Al", "share": 0.3, "nitrogen": 0}, "what": "one cell of amorphous Si₀.₇Al₀.₃O₁.₈₅", "formula": "Al12O74Si28", "method": "Quenched from the melt with the learned potential PET-MAD, which also gave the vibrations, and relaxed with its cell in r²SCAN (our DFT code). The gap with vibrations is from one snapshot, so its difference from the gap at rest is noisy. A gap is at Γ. It passes over one filled level for every 20 anions, and up to as many empty ones that are spread over fewer than ten atoms. The optical permittivity is from r²SCAN in VASP.", "check_against_measurements": {"summary": "This method failed its check, against 20 barriers for holes by photoemission on MoS₂ and WS₂ of one or more layers. A change of insulator was 1.31 eV off (root mean square), where 0.5 was allowed and predicting no change gives 1.28. The values were 1.0 eV off, and the worst, one each of TiO₂ and ZnO, 2.5 eV. Three changes of channel on silica were 0.95 eV off, against 0.57. Six conduction edges by internal photoemission were from 0.4 eV too low to 1.4 eV too high. These figures are from before hydrogen was tethered to the anions in the melt. The channel's gap, which the barrier for electrons subtracts, is unchecked, as are the density, the permittivity and the bonds.", "properties": {}}, "caveats": ["By our own rule, a cell is partly crystallised if its cations' strongest Bragg peak is over half a perfect crystal's. Glassy ones have 0.15 to 0.4 of it, and some lie between.", "The hybrid's gaps of these glasses can miss those of real films by about 2 eV either way. Silica's is 9.9 eV against a measured 8.9 (Afanas'ev and Stesmans, 2000)."], "quench_ps": 13.8, "partly_crystallised": false, "density_g_cm3": 2.145, "optical_permittivity_zz": 2.097, "gap_ev": {"r2scan": 5.02, "hse06": 6.097, "dielectric_dependent_pbe0": 9.2, "dielectric_dependent_pbe0_with_vibrations": 9.013}, "cations": {"Al": {"anions_around": 4.083, "median_bond_angstrom": 1.751}, "Si": {"anions_around": 4.0, "median_bond_angstrom": 1.62}}, "largest_force_left_ev_angstrom": 0.018, "structure_from_learned_potential": {"lattice_angstrom": [[12.063, 0.0, 0.0], [0.0, 12.063, 0.0], [0.0, 0.0, 12.063]], "sites_fractional": [["Al", 0.7, 0.6112, 0.6583], ["O", 0.5789, 0.0212, 0.9936], ["O", 0.7292, 0.6266, 0.5205], ["O", 0.4513, 0.2941, 0.6482], ["O", 0.5598, 0.6184, 0.695], ["O", 0.1936, 0.66, 0.8849], ["Al", 0.8876, 0.4866, 0.9812], ["Al", 0.9345, 0.2172, 0.1533], ["O", 0.4587, 0.7162, 0.8716], ["Si", 0.9685, 0.0132, 0.3089], ["O", 0.8144, 0.2913, 0.14], ["O", 0.2142, 0.2938, 0.5726], ["Si", 0.9852, 0.4501, 0.2223], ["Si", 0.4577, 0.0567, 0.947], ["O", 0.188, 0.1012, 0.4639], ["O", 0.7486, 0.5005, 0.7428], ["O", 0.4126, 0.5185, 0.0446], ["Si", 0.2598, 0.0682, 0.0971], ["O", 0.6249, 0.1314, 0.69], ["O", 0.5627, 0.7563, 0.2115], ["Si", 0.34, 0.4983, 0.1621], ["Al", 0.8676, 0.7281, 0.8391], ["O", 0.9596, 0.1533, 0.2875], ["O", 0.9082, 0.4813, 0.1213], ["Al", 0.529, 0.2243, 0.7468], ["Si", 0.2871, 0.8271, 0.6285], ["O", 0.8853, 0.6178, 0.927], ["O", 0.7702, 0.0186, 0.0853], ["O", 0.0164, 0.7177, 0.8093], ["O", 0.1467, 0.2809, 0.356], ["O", 0.6804, 0.2049, 0.0026], ["O", 0.6143, 0.3273, 0.8089], ["O", 0.1725, 0.0674, 0.9966], ["O", 0.3561, 0.2519, 0.426], ["Si", 0.1685, 0.257, 0.6983], ["Si", 0.6798, 0.4349, 0.834], ["O", 0.4303, 0.502, 0.2582], ["O", 0.3841, 0.5305, 0.813], ["O", 0.024, 0.0755, 0.844], ["Si", 0.2323, 0.2254, 0.4559], ["Si", 0.1294, 0.6419, 0.1675], ["O", 0.5465, 0.5976, 0.4124], ["Si", 0.1701, 0.8912, 0.2439], ["O", 0.2141, 0.1371, 0.7324], ["O", 0.3596, 0.794, 0.5284], ["O", 0.0544, 0.3266, 0.1729], ["Si", 0.715, 0.3186, 0.0562], ["Al", 0.3964, 0.3466, 0.5328], ["O", 0.842, 0.1479, 0.6786], ["O", 0.7652, 0.8049, 0.1518], ["Al", 0.5645, 0.5177, 0.0454], ["Si", 0.6825, 0.7006, 0.1828], ["Si", 0.1309, 0.3806, 0.8993], ["Si", 0.7202, 0.8537, 0.7704], ["O", 0.9554, 0.2086, 0.5019], ["Si", 0.4595, 0.8449, 0.8245], ["O", 0.8499, 0.9652, 0.28], ["O", 0.3392, 0.6647, 0.3561], ["Si", 0.6999, 0.074, 0.9844], ["Si", 0.6615, 0.6658, 0.4135], ["Al", 0.127, 0.0208, 0.7585], ["O", 0.2546, 0.5992, 0.1413], ["Si", 0.1482, 0.7584, 0.7949], ["O", 0.1944, 0.9269, 0.5959], ["O", 0.7687, 0.4039, 0.9458], ["O", 0.6382, 0.9545, 0.2537], ["O", 0.2691, 0.3843, 0.1863], ["O", 0.1886, 0.3624, 0.779], ["O", 0.4132, 0.9327, 0.9131], ["O", 0.7667, 0.728, 0.7248], ["O", 0.938, 0.3916, 0.332], ["O", 0.7281, 0.6414, 0.2965], ["O", 0.3808, 0.0965, 0.0516], ["O", 0.3842, 0.4752, 0.4751], ["O", 0.1534, 0.8885, 0.815], ["O", 0.6116, 0.3907, 0.0921], ["Si", 0.9603, 0.1656, 0.627], ["O", 0.2173, 0.1693, 0.1813], ["O", 0.5881, 0.5284, 0.8928], ["Si", 0.1157, 0.0014, 0.5155], ["Si", 0.7378, 0.0785, 0.7279], ["O", 0.2177, 0.45, 0.9706], ["O", 0.0117, 0.9793, 0.4322], ["O", 0.7537, 0.9502, 0.6846], ["O", 0.7991, 0.8471, 0.8793], ["O", 0.3728, 0.8617, 0.7245], ["O", 0.0396, 0.0485, 0.6257], ["O", 0.9683, 0.129, 0.0516], ["O", 0.2583, 0.9498, 0.1603], ["O", 0.0609, 0.968, 0.2259], ["O", 0.6606, 0.615, 0.0846], ["O", 0.0926, 0.2638, 0.9472], ["Al", 0.3388, 0.8056, 0.3896], ["Si", 0.0606, 0.1311, 0.957], ["O", 0.4612, 0.1479, 0.8521], ["O", 0.0746, 0.546, 0.2487], ["O", 0.1387, 0.7643, 0.2161], ["O", 0.2151, 0.8864, 0.3693], ["Si", 0.1823, 0.2908, 0.2176], ["O", 0.7528, 0.0676, 0.8624], ["Si", 0.4955, 0.6005, 0.8073], ["Al", 0.3035, 0.5564, 0.9279], ["Si", 0.5631, 0.8544, 0.3064], ["Al", 0.0458, 0.617, 0.922], ["O", 0.0202, 0.4656, 0.9041], ["O", 0.5882, 0.8613, 0.7891], ["O", 0.4402, 0.8892, 0.3324], ["O", 0.0334, 0.2557, 0.6924], ["Al", 0.9897, 0.268, 0.3815], ["O", 0.6313, 0.7988, 0.4113], ["O", 0.0575, 0.6476, 0.0585], ["Si", 0.4216, 0.5639, 0.3821], ["Si", 0.754, 0.9343, 0.189], ["O", 0.2051, 0.7302, 0.6778]]}, "structure_after_r2scan": {"lattice_angstrom": [[12.009, 0.277, -0.106], [0.277, 11.945, 0.543], [-0.106, 0.543, 12.414]], "sites_fractional": [["Al", 0.6996, 0.6249, 0.6621], ["O", 0.5883, 0.0143, 0.9775], ["O", 0.7279, 0.6165, 0.5286], ["O", 0.4345, 0.304, 0.6573], ["O", 0.5608, 0.6361, 0.7023], ["O", 0.1928, 0.6526, 0.894], ["Al", 0.8902, 0.4783, 0.964], ["Al", 0.9487, 0.2098, 0.1494], ["O", 0.462, 0.7324, 0.8679], ["Si", 0.9664, 0.0041, 0.3147], ["O", 0.8221, 0.278, 0.1326], ["O", 0.2124, 0.2969, 0.5647], ["Si", 0.9885, 0.4418, 0.2055], ["Si", 0.4609, 0.059, 0.945], ["O", 0.177, 0.1015, 0.4786], ["O", 0.7518, 0.5122, 0.7542], ["O", 0.4133, 0.5145, 0.0474], ["Si", 0.2697, 0.0605, 0.0992], ["O", 0.6235, 0.1553, 0.7127], ["O", 0.5561, 0.7648, 0.2184], ["Si", 0.344, 0.4937, 0.1639], ["Al", 0.8663, 0.734, 0.8293], ["O", 0.9644, 0.1459, 0.2868], ["O", 0.9148, 0.4724, 0.1002], ["Al", 0.5212, 0.2458, 0.76], ["Si", 0.2866, 0.8189, 0.6273], ["O", 0.8836, 0.618, 0.9194], ["O", 0.7733, 0.0134, 0.0883], ["O", 0.017, 0.7271, 0.8087], ["O", 0.1521, 0.2713, 0.349], ["O", 0.6734, 0.2035, 0.0063], ["O", 0.6005, 0.3515, 0.8119], ["O", 0.188, 0.0771, 0.9945], ["O", 0.3588, 0.237, 0.4406], ["Si", 0.166, 0.2616, 0.6903], ["Si", 0.6765, 0.4462, 0.84], ["O", 0.4339, 0.5028, 0.2576], ["O", 0.3903, 0.5441, 0.8203], ["O", 0.0263, 0.0754, 0.8535], ["Si", 0.2318, 0.2199, 0.4599], ["Si", 0.1247, 0.6408, 0.1602], ["O", 0.5487, 0.5777, 0.4193], ["Si", 0.1681, 0.8776, 0.2451], ["O", 0.211, 0.1364, 0.7307], ["O", 0.3562, 0.775, 0.5342], ["O", 0.0643, 0.3184, 0.1659], ["Si", 0.7176, 0.3116, 0.0546], ["Al", 0.3824, 0.3403, 0.5343], ["O", 0.8402, 0.1687, 0.6804], ["O", 0.7621, 0.8007, 0.1664], ["Al", 0.5669, 0.5235, 0.05], ["Si", 0.674, 0.7003, 0.1927], ["Si", 0.1345, 0.3781, 0.8879], ["Si", 0.7142, 0.8665, 0.7621], ["O", 0.9507, 0.2081, 0.4956], ["Si", 0.4562, 0.8616, 0.8102], ["O", 0.848, 0.959, 0.2864], ["O", 0.3507, 0.671, 0.3487], ["Si", 0.7046, 0.0742, 0.984], ["Si", 0.6588, 0.6509, 0.4185], ["Al", 0.1247, 0.025, 0.7686], ["O", 0.2497, 0.5921, 0.1345], ["Si", 0.1519, 0.7567, 0.7998], ["O", 0.1833, 0.9096, 0.5878], ["O", 0.7699, 0.3978, 0.9433], ["O", 0.6368, 0.9558, 0.2548], ["O", 0.2801, 0.3756, 0.19], ["O", 0.1825, 0.362, 0.7679], ["O", 0.4132, 0.9495, 0.8921], ["O", 0.7661, 0.7451, 0.7136], ["O", 0.9368, 0.3821, 0.3119], ["O", 0.7214, 0.6294, 0.3048], ["O", 0.3942, 0.0742, 0.0575], ["O", 0.3714, 0.4671, 0.4613], ["O", 0.1601, 0.8864, 0.815], ["O", 0.62, 0.3909, 0.0924], ["Si", 0.9558, 0.1748, 0.6227], ["O", 0.2321, 0.1604, 0.1803], ["O", 0.5936, 0.5427, 0.9016], ["Si", 0.1012, 0.0024, 0.5276], ["Si", 0.7421, 0.0985, 0.74], ["O", 0.2295, 0.427, 0.9587], ["O", 0.0059, 0.9778, 0.4409], ["O", 0.7559, 0.9753, 0.6916], ["O", 0.7876, 0.8447, 0.8728], ["O", 0.3686, 0.8741, 0.7102], ["O", 0.0331, 0.0489, 0.6351], ["O", 0.9824, 0.1206, 0.0574], ["O", 0.2531, 0.938, 0.1601], ["O", 0.0558, 0.9587, 0.2348], ["O", 0.6476, 0.623, 0.0977], ["O", 0.0794, 0.266, 0.9356], ["Al", 0.3445, 0.8028, 0.3964], ["Si", 0.0651, 0.1305, 0.9585], ["O", 0.4544, 0.1709, 0.8663], ["O", 0.0719, 0.5361, 0.2353], ["O", 0.1338, 0.7547, 0.2158], ["O", 0.2147, 0.8706, 0.3654], ["Si", 0.1933, 0.2807, 0.2158], ["O", 0.7692, 0.0813, 0.8705], ["Si", 0.4973, 0.6171, 0.8124], ["Al", 0.3064, 0.5438, 0.9301], ["Si", 0.5599, 0.8568, 0.3091], ["Al", 0.0428, 0.6204, 0.9258], ["O", 0.0276, 0.4724, 0.8973], ["O", 0.5817, 0.8791, 0.7682], ["O", 0.4397, 0.8968, 0.3425], ["O", 0.0311, 0.2632, 0.676], ["Al", 0.9901, 0.2571, 0.3723], ["O", 0.6272, 0.7863, 0.412], ["O", 0.0517, 0.6612, 0.0529], ["Si", 0.4242, 0.5582, 0.3769], ["Si", 0.754, 0.9306, 0.1963], ["O", 0.2155, 0.7227, 0.6942]]}, "run_times": ["r²SCAN and HSE06 on the channel in our DFT code, 2 runs (3 to 12 atoms): 17 to 235 s each on 16 vCPUs (AMD EPYC, Intel Xeon).", "melt, quench and vibrations of the glass with PET-MAD, 6 runs (114 atoms): 998 to 3,211 s each on 4 vCPUs (AMD EPYC, Intel Xeon).", "r²SCAN relaxation of the glass in our DFT code, 6 runs (114 atoms): 89 to 119 s each on 16 vCPUs (AMD EPYC).", "levels of the glass in our DFT code, once with HSE06 and twice with dielectric-dependent PBE0, 6 runs (114 atoms): 182 to 553 s each on 16 vCPUs (AMD EPYC).", "melt and quench of the film with PET-MAD, 16 runs (166 atoms): 1,006 to 2,527 s each on 4 vCPUs (AMD EPYC, Intel Xeon).", "relaxation of the sheet on the film with PET-MAD and D3, 16 runs (202 atoms): 273 to 831 s each on 4 vCPUs (AMD EPYC, Intel Xeon).", "r²SCAN+rVV10 relaxation of the stack in our DFT code, 16 runs (202 atoms): 99 to 163 s each on 16 vCPUs (AMD EPYC, Intel Xeon)."]}